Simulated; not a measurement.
{"formula": "Sr3AgAl3Ge2", "space_group": "P-62m", "property": "orbital make-up of the electronic states", "method": {"name": "r²SCAN, with Löwdin's projections of the states", "program": "our DFT code", "known_error": "In our tests on 61 crystals, our DFT code and VASP agreed within 0.05 eV on a centre and 1 point on a share nine times in ten, but another choice of orbitals often changes a share by 10 to 60% of itself, and typically moves a centre by 0.1 eV, or by 0.3 for an early metal's d and 0.7 for a metal's p."}, "notes": ["Our DFT code projects the states on free atoms' orbitals, made orthogonal by Löwdin's method, and our own script averages over energy, so counts and shares are approximate.", "A shell's centre is the mean energy of the middle 80% of its filled states, over all its element's atoms, and its marks are the means around their 10% and 90% points. Its count includes its share of the bonds, so a formally empty shell has one too.", "Energies are from the Fermi level, and states are counted down to −12 eV, or −17 for Al 3p, Ge 4s and Ge 4p. A shell may have gaps between its marks, so its centre is a mean and needn't be a level. Weight in a distant band can pull a mark far out, and the centre too.", "Densities of states are of both spins, and are converged to about 5%, except beside narrow peaks and in dips. Those at the Fermi level are averaged over about 0.1 eV, so beside a steep edge they take in its tail.", "The rest of the states lies in shells that aren't named, such as most elements' outer s, or in no orbital, as between the atoms. Most metals' empty p shells aren't projected on, so their neighbours' counts and shares take in part of that weight.", "The empty d shell of Sr is projected on for the shares, and not for the counts.", "The d shell of Sr is wide enough to take in part of the neighbours' states, so its weight at the Fermi level can be too high."], "values": {"filled_shells": {"Ag 4d": {"electrons_per_atom": 9.7, "centre_eV": -5.33, "lower_mark_eV": -5.8, "upper_mark_eV": -4.7}, "Al 3p": {"electrons_per_atom": 2.4, "centre_eV": -2.6, "lower_mark_eV": -7.1, "upper_mark_eV": -0.5}, "Ge 4s": {"electrons_per_atom": 1.5, "centre_eV": -8.12, "lower_mark_eV": -9.0, "upper_mark_eV": -4.2}, "Ge 4p": {"electrons_per_atom": 3.5, "centre_eV": -1.89, "lower_mark_eV": -4.4, "upper_mark_eV": -0.7}}, "states_at_the_fermi_level_per_eV_per_atom": 0.21, "mean_states_per_eV_per_atom_in_ranges_from_the_fermi_level": {"−1.5 to 0 eV": 0.54, "−0.3 to 0 eV": 0.25, "0 to 0.3 eV": 0.18, "0 to 1.5 eV": 0.33}, "shares_at_the_fermi_level_percent": {"Al 3p": 29, "Sr 4d": 25, "Ge 4p": 22, "Ge 4s": 3, "Ag 4d": 3, "the rest": 18}, "states_at_the_fermi_level_per_eV_per_atom_of_its_element": {"Sr 4d": 0.16, "Ag 4d": 0.048, "Al 3p": 0.18, "Ge 4s": 0.03, "Ge 4p": 0.21}}, "structure": {"cell": {"a": 7.293, "c": 4.644}, "sites": [["Sr", "3f", 0.4264, 0, 0], ["Ag", "1a", 0, 0, 0], ["Al", "3g", 0.7673, 0, 0.5], ["Ge", "2d", "1/3", "2/3", 0.5]], "relaxed_in": "r²SCAN", "starting_structure": "a calculated one from the Alexandria database"}, "ground_state": {"method": "r²SCAN", "program": "our DFT code", "energy_above_hull_meV_per_atom": 69, "magnetic_order": "none"}, "notes_on_the_results": {"notes": ["Within 1.5 eV of the Fermi level the density of states, per eV and atom and averaged over about 0.1 eV, is highest (0.92) at −1.15 eV. It stays above half of that from −1.53 to −0.43 eV, which reaches beyond those 1.5 eV. Within 1.5 eV of the Fermi level it is lowest (0.17) at +0.20 eV."]}, "run_times": {"this_property": ["Our DFT code, r²SCAN single point with density of states, 2 runs (9 atoms, 288 k-points, 1,694-point k-mesh for the density of states): 23 s each on 16 vCPUs (AMD EPYC).", "Of these, the runs added for the analysis of the shells (methods run: r²SCAN) used 6.1 vCPU-minutes.", "Of these, the runs added for the analysis of the Fermi level (methods run: r²SCAN) used 6.1 vCPU-minutes.", "A calculation may also rest on runs that weren't added for it."]}}